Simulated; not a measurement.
{"formula": "KBiW2O8", "space_group": "C2/c", "property": "refractive index and optical absorption", "method": {"name": "r²SCAN with spin–orbit coupling, by independent particles, with the shift that would give HSE06's gap without the coupling, and without excitons, local fields or phonons", "program": "dft", "known_error": "In our tests it missed 15 measured gaps of compounds of Tl, Pb or Bi by 0.4 eV on average, mostly too low, and eight refractive indices were 4% too high."}, "notes": ["Each transition is smeared by 0.1 eV, which limits how well an onset is placed.", "The onsets share the error of HSE06's gap. In our tests on 25 oxides of early transition metals to which it gave 2 to 4 eV, HSE06 missed the measured gap, mostly an edge of absorption, by 0.4 eV on average, and was usually too wide.", "The remaining notes are on the crystal's structure and ground state.", "With spin–orbit coupling a gap in r²SCAN is usually too narrow, so it needn't be nearer the real one than the gap without."], "values": {"refractive_index_at_long_wavelengths": 2.23, "electronic_permittivity": 4.98, "refractive_index_at_589_nm": 2.32, "refractive_index_at_589_nm_by_polarisation": {"nearly perpendicular to the ab plane": 2.29, "at 4° from a": 2.3, "along b": 2.38}, "birefringence_at_long_wavelengths": 0.078, "birefringence_at_589_nm": 0.093, "abbe_number": 18, "onset_of_direct_absorption_at_1_per_μm_eV": 3.78, "onset_above_band_gap_eV": 0.14, "onset_of_direct_absorption_at_10_per_μm_eV": 3.82, "direct_absorption_at_589_nm_per_μm": 0, "efficiency_of_an_ideal_solar_cell_0.5_μm_thick_by_direct_absorption_percent": 0.3}, "structure": {"cell": {"a": 10.845, "b": 10.626, "c": 7.624, "beta": 131.11}, "sites": [["K", "4e", 0, 0.2053, 0.25], ["Bi", "4e", 0, 0.777, 0.25], ["W", "8f", 0.1945, 0.5007, 0.7342], ["O", "8f", 0.0214, 0.3941, 0.9741], ["O", "8f", 0.1301, 0.0817, 0.6863], ["O", "8f", 0.1903, 0.4308, 0.4432], ["O", "8f", 0.2244, 0.1547, 0.1341]], "relaxed_in": "r²SCAN", "starting_structure": "a calculated one from the Materials Project"}, "ground_state": {"method": "r²SCAN", "program": "dft", "energy_above_hull_meV_per_atom": 0, "magnetic_order": "none"}, "notes_on_the_results": {"notes": ["Every transition is moved up by 0.79 eV, which without the coupling would make the least direct gap 3.98 eV, as in HSE06. The coupling narrows r²SCAN's least direct gap by 0.20 eV, to 2.99 eV, which the shift makes 3.78 eV. It narrows r²SCAN's band gap by 0.26 eV, and the same change turns the 3.90 eV in HSE06 into 3.64 eV.", "All polarisations reach 1 per μm together, at 3.78 eV.", "Up to 11 eV, the mean ε₂, smoothed, has a peak of 7.5 at 6.1 eV.", "Without the coupling, by the same functional and shift, absorption would reach 1 per μm at 3.98 eV, which is 0.08 eV above its band gap of 3.90 eV; the spread between polarisations would be 0.26 eV; the index at 589 nm would be 2.28; the Abbe number would be 21.3; a film's efficiency would be 0.0%.", "The remaining notes are on the crystal's structure and ground state.", "Without spin–orbit coupling, a wide gap in r²SCAN of an oxide of Bi is typically within about 10% of the measured edge of absorption."]}, "run_times": {"this_property": ["HSE06 single point with band energies (24 atoms, 16 k-points, bands at 3 k-points): 33 s on 16 vCPUs (AMD EPYC).", "r²SCAN+SOC single point with band energies (24 atoms, 3×3×3 k-mesh, with a search for the band edges over many further k-points): 29 s on 16 vCPUs (AMD EPYC).", "r²SCAN+SOC single point with independent-particle optics (24 atoms, 100 k-points, 800-point k-mesh for the optics, 184 empty bands): 34 min on 32 vCPUs (AMD EPYC).", "r²SCAN single point with independent-particle optics (24 atoms, 100 k-points, 800-point k-mesh for the optics, 92 empty bands): 2.7 min on 16 vCPUs (AMD EPYC).", "r²SCAN single point with independent-particle optics (24 atoms, 60 k-points, 92 empty bands): 13 min on 4 vCPUs (AMD EPYC).", "Together these used 20 vCPU-hours."]}}